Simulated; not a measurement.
{"formula": "Al4Cr2O9", "space_group": "P-3c1", "property": "relaxed structure and formation energy", "method": {"name": "r²SCAN+U (U = 1 eV on Cr)", "program": "dft", "known_error": "On oxides and halides with a U in our tests, it missed measured formation enthalpies by 0.03 eV per atom and volumes by 1% on average. Its competing phases and elements may have used any of our builds. Put on one zero, their energies agreed within 0.13 meV per atom in nine of ten, but about one magnetic run in fifty ended in another state."}, "notes": ["A learned potential took the relaxation's first steps, and DFT finished it. No distortion of lower symmetry was looked for, except any that an order of spins or orbitals brings, so the crystal may be unstable against one.", "The hull is built from a list of measured and predicted phases of these elements, in the same method. Most of those were relaxed by a learned potential and then loosely by DFT, which in a few left the potential's cell as it was.", "The energies of the metals with a U, and of O₂, F₂ and Cl₂, each have a shift that is fitted to measured formation enthalpies.", "A label such as Al1 counts that element's sites, in the structure's order.", "The formation energy is relative to fcc Al, Cr's fitted energy and O₂'s fitted energy.", "Our list of phases has no other structure of this formula, so none was compared.", "Its gap is called direct or indirect in the zone of the magnetic cell, which is twice as large as the crystal's primitive cell and folds its bands.", "In our tests on oxides, the gap in r²SCAN with a U missed measured ones by 0.5 eV on average, and was about as often too wide as too narrow.", "r²SCAN+U can choose the wrong magnetic order, or give one to a crystal that really has none."], "values": {"formation_energy_eV_per_atom": -3.04, "energy_above_hull_meV_per_atom": 16, "band_gap_eV": 3.87, "gap_is_direct": false, "least_direct_gap_eV": 3.91, "density_g_per_cm3": 4.42, "volume_Å3_per_atom": 8.91, "magnetic_order": "antiferromagnetic", "kind_of_order_is_decided_in_this_method": true, "net_moment_μB_per_formula_unit": 0.0, "dimensions_of_bonding": 3, "is_polar": false, "nearest_neighbours_Å": {"Al–O": 1.86, "Cr–O": 1.96}, "neighbours": {"Al1": "6 O (3 at 1.86 and 3 at 1.97 Å) [AlO₆ octahedron, angles 79 to 102°]", "Al2": "6 O (3 at 1.87 and 3 at 1.96 Å) [AlO₆ octahedron, angles 80 to 99°]", "Cr": "6 O (3 at 1.96 and 3 at 2.03 Å) [CrO₆ octahedron, angles 83 to 101°]", "O1": "2 Al at 1.87 Å and 2 Cr at 2.03 Å", "O2": "3 Al (1 at 1.86, 1 at 1.96 and 1 at 1.97 Å) and 1 Cr at 1.96 Å"}, "shortest_distances_of_other_pairs_Å": {"Cr–Cr": 2.62, "Al–Al": 2.65, "Al–Cr": 2.83}, "lowest_mixture_of_other_formulas": [{"formula": "Al2O3", "space_group": "R-3c", "share_of_atoms": 0.667, "formation_energy_eV_per_atom": -3.397, "structure_is_from": "the Materials Project"}, {"formula": "Cr2O3", "space_group": "R-3c", "share_of_atoms": 0.333, "formation_energy_eV_per_atom": -2.375, "structure_is_from": "the Materials Project"}], "energy_above_that_mixture_meV_per_atom": 16}, "structure": {"cell": {"a": 4.843, "c": 13.16}, "sites": [["Al", "4d", "1/3", "2/3", 0.019], ["Al", "4d", "1/3", "2/3", 0.3176], ["Cr", "4c", 0, 0, 0.1505], ["O", "6f", 0.3191, 0, 0.25], ["O", "12g", 0.0279, 0.3724, 0.9179]], "relaxed_in": "r²SCAN+U (U = 1 eV on Cr)", "before_relaxation": {"source": "a calculated one from the Alexandria database", "space_group": "P-3c1", "cell": {"a": 4.903, "c": 13.339}, "sites": [["Al", "4d", "1/3", "2/3", 0.0188], ["Al", "4d", "1/3", "2/3", 0.3172], ["Cr", "4c", 0, 0, 0.1487], ["O", "6f", 0.3183, 0, 0.25], ["O", "12g", 0.0281, 0.3752, 0.9182]]}}, "notes_on_the_results": {"notes": ["Through its 6 O, Al1 shares a face with 1 Al, edges with 3 Al, and corners with 3 Al (Al–O–Al 135°) and 6 Cr. Through its 6 O, Al2 shares a face with 1 Al, edges with 3 Cr, and corners with 6 Al (Al–O–Al 124 to 135°) and 3 Cr. Through its 6 O, Cr shares a face with 1 Cr, edges with 3 Al, and corners with 9 Al.", "Occupations of the d shells' natural orbitals, out of 1 for each spin, with U = 1 eV on Cr: Cr, majority 0.99 × 2, 0.98, 0.31 × 2 and minority 0.24 × 2, 0.09, 0.08 × 2."]}, "run_times": {"relaxation_and_ground_state": ["The learned potential PET-OMat, first guess at the structure, which DFT may not use (30 atoms): 41 s on 4 vCPUs (Intel Xeon).", "r²SCAN+U single point, 5 runs (30 atoms, 50 k-points): from 11 s (light settings) to 24 s (spin-polarised, light settings) on 4 vCPUs (AMD EPYC), summing to 89 s.", "r²SCAN+U single point, 9 runs (spin-polarised): from 8 s (30 atoms, 50 k-points, light settings) to 33 s (60 atoms, 72 k-points) on 16 vCPUs (AMD EPYC), summing to 2.5 min.", "r²SCAN+U relaxation, 3 runs (spin-polarised, 6 steps): from 14 s (30 atoms, 50 k-points) to 33 s (60 atoms, 24 k-points) on 16 vCPUs (AMD EPYC), summing to 71 s.", "r²SCAN+U single point with band energies, 2 runs (60 atoms, 72 k-points, spin-polarised): 74 s (bands at 49 k-points) and 4.2 min (bands at 74 k-points) on 16 vCPUs.", "Together these used 2.6 vCPU-hours."]}}